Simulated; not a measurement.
{"formula": "C20H28N2O4", "space_group": "P-1", "property": "refractive index and optical absorption", "method": {"name": "r²SCAN+rVV10 by independent particles, moved to HSE06's gap, without excitons, local fields, phonons or spin–orbit coupling", "program": "dft", "known_error": "In our tests on three crystals of molecules or rare-gas atoms the refractive index was 6 to 9% too high, partly because their relaxed cells are denser than the measured ones."}, "notes": ["Local fields, which are strong in a molecule or a molecular ion, would lower the index most along its bonds, and can halve the birefringence, though they hardly changed a carbonate's.", "The onsets rest on HSE06's gap, which is too narrow in such crystals, and leave out excitons, which lower a real edge and so take back much of that error, or reverse it. In our two tests, that gap lay 0.3 and 0.4 eV above the measured edge of absorption.", "Coordinates of k are in the reciprocal axes of the conventional cell.", "The remaining notes are on the crystal's structure and ground state.", "In a crystal of molecules, the gap in r²SCAN+rVV10 was typically 35 to 45% narrower than by G₀W₀ in our tests."], "values": {"refractive_index_at_long_wavelengths": 1.79, "electronic_permittivity": 3.2, "refractive_index_at_589_nm": 1.86, "refractive_index_at_589_nm_by_polarisation": {"at 45° from a": 1.62, "at 51° from a": 1.73, "at 35° from b": 2.18}, "birefringence_at_long_wavelengths": 0.44, "birefringence_at_589_nm": 0.56, "abbe_number": 13, "onset_of_direct_absorption_at_1_per_μm_eV": 3.7, "onset_above_band_gap_eV": 0.15, "onset_of_direct_absorption_at_10_per_μm_eV": 3.7, "direct_absorption_at_589_nm_per_μm": 0, "efficiency_of_an_ideal_solar_cell_0.5_μm_thick_by_direct_absorption_percent": 0.5}, "structure": {"cell": {"a": 4.871, "b": 5.645, "c": 16.38, "alpha": 94.31, "beta": 88.6, "gamma": 96.63}, "sites": [["C", "2i", 0.0105, 0.2015, 0.2121], ["C", "2i", 0.0582, 0.409, 0.1761], ["C", "2i", 0.0854, 0.5864, 0.578], ["C", "2i", 0.0935, 0.2936, 0.4644], ["C", "2i", 0.0904, 0.2974, 0.9112], ["C", "2i", 0.1403, 0.5021, 0.8739], ["C", "2i", 0.1813, 0.378, 0.5428], ["C", "2i", 0.2093, 0.1085, 0.2648], ["C", "2i", 0.2884, 0.1991, 0.9633], ["C", "2i", 0.3845, 0.2466, 0.5838], ["H", "2i", 0.1102, 0.8072, 0.0974], ["H", "2i", 0.1518, 0.6591, 0.6383], ["H", "2i", 0.1876, 0.9059, 0.7955], ["H", "2i", 0.1667, 0.1328, 0.4352], ["H", "2i", 0.318, 0.0154, 0.9416], ["H", "2i", 0.2557, 0.5181, 0.185], ["H", "2i", 0.2096, 0.234, 0.7002], ["H", "2i", 0.3407, 0.6088, 0.8805], ["H", "2i", 0.2093, 0.191, 0.0264], ["H", "2i", 0.4537, 0.4772, 0.691], ["H", "2i", 0.3325, 0.0538, 0.5721], ["H", "2i", 0.4073, 0.7078, 0.441], ["H", "2i", 0.4404, 0.7942, 0.3069], ["H", "2i", 0.4893, 0.3071, 0.9646], ["O", "2i", 0.1371, 0.9011, 0.29], ["O", "2i", 0.4361, 0.2283, 0.2828], ["N", "2i", 0.3984, 0.2964, 0.6737]], "relaxed_in": "r²SCAN+rVV10", "starting_structure": "a measured one from the Crystallography Open Database"}, "ground_state": {"method": "r²SCAN+rVV10", "program": "dft", "energy_above_hull_meV_per_atom": 140, "magnetic_order": "none"}, "notes_on_the_results": {"notes": ["Every transition is moved up by 0.77 eV, which makes the least direct gap 3.70 eV, as in HSE06. The band gap in HSE06 is 3.55 eV, and without phonons nothing is absorbed between the two.", "The transition across r²SCAN+rVV10's least direct gap, at the zone-boundary point k = (0.5, −0.5, 0.5), is allowed: its Kane energy 2|p|²/m is 2.35 eV, as a mean over polarisations.", "Some polarisation reaches 1 per μm at 3.70 eV, and at 4.45 eV all of them do, a spread of 0.75 eV. The first polarisation lies at 34° from b and the last at 16° from a, 87° apart.", "Up to 11 eV, the mean ε₂, smoothed by 0.1 eV, has peaks of 2.9 at 3.8 eV, 3.4 at 4.3 eV, 2.4 at 5.8 eV and 1.7 at 9.4 eV.", "The remaining notes are on the crystal's structure and ground state.", "Its volume ends 7% smaller than in the measured structure from which it began. The calculation leaves out thermal and zero-point expansion."]}, "run_times": {"this_property": ["HSE06 single point with band energies (54 atoms, 24 k-points, bands at 4 k-points): 26 s on 32 vCPUs (AMD EPYC).", "r²SCAN+rVV10 single point with independent-particle optics (54 atoms, 50 k-points, 189 bands, k·p interpolation between the k-points): 43 s on 16 vCPUs (AMD EPYC).", "r²SCAN+rVV10 single point with independent-particle optics (54 atoms, 50 k-points, 1 k-point for the optics, 72 empty bands): 23 s on 16 vCPUs (AMD EPYC).", "Together these used 31 vCPU-minutes."]}}